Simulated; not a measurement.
{"material": "amorphous As₁₂S₅₇Se₃₁", "family": "infrared chalcogenide glasses", "design": {"base": "S", "second": "Se", "second_percent": 31, "third": "As", "third_percent": 12, "fourth": null, "fourth_percent": 0}, "nominal_atomic_percent": {"As": 12.0, "S": 57.0, "Se": 31.0}, "method": "One cell of this glass, which learned potentials quenched from the melt and DFT then relaxed. One cell's values scatter about the glass's. The melts were cooled under a load, which was chosen to bring six trial glasses near their measured densities. So fast a quench leaves more disorder than a real glass has, and the composition may really crystallise or unmix. VASP then calculated the cells in r²SCAN+rVV10 at one k-point, without spin. A cell counts as relaxed if no force is over 0.15 eV/Å. A learned potential proposes how the ions follow a strain or a field, and directions in which it slides are pinned. That can leave one cell's modulus a fifth too high. The moduli are Voigt's averages, an upper bound. Neighbours are counted within 0.4 Å of the sum of their covalent radii but not across four-membered rings, and their means are over the atoms. The mean bond length averages each kind of bond's median. The formation energy is from the elements' crystals and molecules, whose runs had their own cutoff and k-meshes, with no correction. The electrons' responses are plain r²SCAN's. The spectrum is of independent electrons on a finer mesh, with the empty bands raised by HSE06's shift. Tauc's line is fitted where α is 100,000 to 400,000 per cm. The index is at 1550 nm, from that spectrum alone. The index leaves out the defects' absorption, below the Tauc gap or under 0.25 eV in r²SCAN. A nearly gapless cell's index can be a fifth from the others'.", "check_against_measurements": {"summary": "Against measurements on chalcogenide films and glasses, this method's mean error, and its root-mean-square error in a change, were: density 3% low and 4% (32 cases, and 1 with no value); Young's modulus 14% low and 20% (32 cases); index 7% high and 11% (18 cases); dielectric constant κ 4% high and 24% (8 cases, and 2 with no value); Tauc gap 22% low and 29% (27 cases). Over amorphous materials of all sorts, they were 1% high and 2% for 50 bond lengths, and 1% high and 13% for 53 coordination numbers. Between like materials the Tauc gap did no better than predicting no change. There were too few cases to judge dielectric constant κ. No formation energy or thermal conductivity was compared.", "properties": {"density": {"bar": "met", "least_change_taken_as_resolved": "10%"}, "Young's modulus": {"bar": "missed, with an error in a change of 20%, against a bar of 13% and 44% for predicting no change", "least_change_taken_as_resolved": "22%"}, "refractive index": {"bar": "missed, with an error in a change of 11%, against a bar of 3.5% and 22% for predicting no change", "least_change_taken_as_resolved": "13%"}, "mean bond length": {"bar": "missed, with an error in a change of 2.7% among films, against a bar of 2% and 22% for predicting no change", "least_change_taken_as_resolved": "4%"}, "mean coordination number": {"bar": "missed, with an error in a change of 13% (15% among films), against a bar of 10% and 69% for predicting no change", "least_change_taken_as_resolved": "17%"}}, "failed": {"Tauc gap, between like materials": "an error in a change of 29%, against a bar of 9% and 24% for predicting no change"}}, "atoms_in_the_cell": {"As": 12, "S": 57, "Se": 31}, "density_g_per_cm3": 3.029, "youngs_modulus_gpa": 11.183, "mean_coordination": 2.1, "mean_bond_length_angstrom": 2.223, "formation_energy_ev_per_atom": 0.073, "bulk_modulus_gpa": 9.423, "shear_modulus_gpa": 4.294, "failures": [], "structure_from_the_learned_potential": {"cubic_cell_side_angstrom": 14.134, "positions_angstrom": {"As": [[4.408, 7.805, 12.361], [1.283, 2.842, 7.047], [8.51, 5.348, 1.202], [10.652, 2.607, 1.104], [6.089, 4.71, 13.407], [13.797, 13.017, 2.854], [1.404, 0.295, 7.078], [13.765, 9.878, 7.049], [1.954, 6.217, 13.418], [6.374, 0.636, 13.53], [11.082, 8.93, 12.529], [12.565, 3.812, 8.764]], "S": [[13.639, 2.428, 3.027], [2.624, 0.417, 9.945], [5.013, 9.653, 7.173], [7.193, 4.814, 4.513], [6.902, 7.129, 9.699], [0.624, 3.366, 9.144], [12.125, 12.557, 8.114], [8.615, 10.239, 9.975], [7.637, 3.428, 0.363], [9.257, 12.195, 9.926], [8.542, 1.083, 3.412], [9.514, 0.096, 4.933], [13.295, 9.465, 12.252], [13.427, 6.329, 11.05], [10.811, 10.9, 13.912], [11.752, 10.923, 6.976], [7.976, 13.179, 13.252], [4.879, 2.641, 11.104], [11.471, 6.431, 11.36], [11.578, 2.559, 3.148], [5.195, 7.679, 6.734], [12.052, 1.551, 8.962], [6.265, 4.14, 11.196], [10.963, 12.978, 4.241], [9.843, 6.965, 8.345], [3.051, 0.599, 0.58], [1.664, 12.707, 3.886], [13.374, 8.958, 4.995], [7.773, 9.944, 11.79], [1.611, 6.482, 5.412], [3.388, 3.567, 7.411], [12.807, 13.754, 4.782], [9.538, 10.214, 1.192], [7.326, 9.155, 3.973], [2.303, 7.545, 11.596], [3.859, 1.853, 2.022], [13.518, 13.095, 12.868], [4.915, 11.773, 4.577], [3.437, 0.108, 8.087], [9.59, 0.257, 12.854], [2.819, 12.837, 11.027], [13.812, 6.677, 9.017], [2.343, 9.755, 9.322], [0.149, 7.201, 0.306], [6.72, 0.565, 6.584], [3.747, 7.191, 0.307], [4.229, 10.471, 3.17], [14.101, 0.923, 1.778], [10.964, 7.467, 0.147], [8.298, 5.776, 8.98], [10.366, 1.44, 7.876], [12.4, 2.401, 12.181], [4.533, 10.02, 12.939], [8.158, 11.396, 6.792], [0.682, 12.481, 0.067], [0.102, 9.197, 14.051], [8.813, 1.488, 9.31]], "Se": [[12.442, 3.653, 13.974], [7.164, 2.183, 8.106], [4.619, 13.254, 0.105], [14.12, 1.013, 12.107], [2.391, 6.819, 3.398], [9.38, 7.828, 6.399], [10.276, 6.202, 4.842], [12.544, 3.786, 6.326], [5.171, 13.782, 3.713], [5.69, 10.713, 11.241], [2.193, 0.509, 4.798], [1.272, 11.443, 10.224], [8.404, 11.017, 4.658], [5.784, 3.115, 4.585], [3.826, 4.214, 5.341], [6.403, 12.692, 7.404], [10.228, 4.216, 6.031], [2.85, 10.161, 7.184], [6.008, 0.751, 11.137], [12.582, 8.505, 8.642], [13.534, 6.793, 5.302], [11.451, 12.121, 10.189], [5.028, 6.606, 8.672], [1.738, 4.892, 2.167], [10.848, 8.636, 2.033], [3.726, 3.908, 1.254], [7.617, 6.583, 13.458], [7.195, 13.772, 2.425], [10.896, 0.265, 0.499], [6.754, 6.047, 2.744], [6.154, 9.796, 2.249]]}}, "structure_relaxed_by_dft": {"cubic_cell_side_angstrom": 14.157, "positions_angstrom": {"As": [[4.363, 7.843, 12.412], [1.326, 2.784, 7.011], [8.446, 5.36, 1.226], [10.74, 2.81, 1.055], [6.091, 4.605, 13.328], [13.677, 13.02, 3.039], [1.466, 0.233, 7.168], [13.772, 9.817, 7.025], [1.843, 6.193, 13.39], [6.269, 0.747, 13.316], [11.035, 9.265, 12.8], [12.63, 3.705, 8.692]], "S": [[13.696, 2.394, 3.013], [2.489, 0.218, 10.092], [5.068, 9.662, 7.075], [7.122, 4.816, 4.559], [6.844, 7.135, 9.548], [0.679, 3.362, 9.106], [12.169, 12.465, 8.156], [8.58, 10.244, 10.056], [7.647, 3.409, 0.373], [9.307, 12.184, 10.05], [8.514, 1.196, 3.368], [9.413, 0.309, 4.995], [13.269, 9.545, 12.391], [13.203, 6.093, 10.963], [10.863, 11.235, 14.047], [11.768, 10.855, 6.976], [7.977, 13.387, 13.248], [4.946, 2.706, 10.911], [11.395, 6.73, 11.189], [11.658, 2.646, 3.118], [5.19, 7.702, 6.561], [12.126, 1.473, 9.017], [6.45, 4.072, 11.145], [10.886, 13.127, 4.6], [9.845, 6.964, 8.251], [3.031, 0.574, 0.621], [1.534, 12.582, 4.005], [13.389, 8.842, 4.984], [7.814, 9.904, 11.891], [1.693, 6.399, 5.368], [3.432, 3.526, 7.315], [12.768, 13.935, 4.93], [9.632, 10.655, 1.389], [7.382, 9.203, 4.051], [2.242, 7.617, 11.648], [3.728, 1.831, 2.098], [13.548, 13.046, 12.974], [4.963, 11.821, 4.57], [3.45, 0.121, 8.276], [9.602, 0.388, 12.803], [2.768, 12.616, 11.069], [14.116, 6.899, 9.246], [2.426, 9.641, 9.194], [0.03, 7.17, 0.256], [6.513, 0.509, 6.583], [3.704, 7.032, 0.278], [4.313, 10.519, 3.164], [14.104, 0.79, 1.846], [10.819, 7.816, 0.394], [8.272, 5.803, 8.852], [10.488, 1.261, 7.871], [12.602, 2.414, 12.195], [4.55, 10.006, 13.134], [8.278, 11.496, 6.858], [0.645, 12.451, 0.195], [0.067, 9.188, 0.005], [8.819, 1.416, 9.18]], "Se": [[12.615, 3.741, 13.946], [7.299, 2.248, 7.931], [4.65, 13.334, 0.017], [0.098, 0.982, 12.341], [2.408, 6.8, 3.333], [9.512, 7.81, 6.286], [10.319, 6.062, 4.778], [12.6, 3.611, 6.264], [5.14, 13.832, 3.647], [5.736, 10.815, 11.496], [2.183, 0.357, 4.858], [1.283, 11.198, 10.186], [8.444, 11.097, 4.732], [5.831, 3.023, 4.522], [3.755, 3.947, 5.145], [6.474, 12.734, 7.532], [10.282, 4.141, 6.073], [2.949, 10.266, 7.085], [5.985, 0.75, 10.935], [12.634, 8.409, 8.627], [13.637, 6.689, 5.309], [11.509, 12.039, 10.226], [5.02, 6.579, 8.473], [1.742, 4.915, 2.069], [10.933, 9.065, 2.219], [3.727, 3.874, 1.258], [7.519, 6.566, 13.496], [7.164, 13.908, 2.385], [10.941, 0.48, 0.413], [6.668, 6.03, 2.783], [6.266, 9.813, 2.283]]}}, "run_times": ["melt and quench on a learned NEP in LAMMPS, and an anneal on PET-MAD-S 1.6, 6 runs (100 atoms): 1,083 to 1,285 s each on 4 vCPUs (AMD EPYC).", "r²SCAN+rVV10 relaxation in VASP, 6 runs (100 atoms): 821 to 5,726 s each on 16 vCPUs (AMD EPYC, Intel Xeon).", "r²SCAN response to a field in VASP, 2 runs (100 atoms): 1,386 to 1,749 s each on 16 vCPUs (AMD EPYC, Intel Xeon).", "r²SCAN+rVV10 force constants in VASP, 2 runs (100 atoms): 691 to 879 s each on 16 vCPUs (AMD EPYC).", "r²SCAN+rVV10 elastic constants in VASP, 5 runs (100 atoms): 849 to 5,086 s each on 16 vCPUs (AMD EPYC, Intel Xeon).", "HSE06 levels in VASP, 4 runs (100 atoms): 150 to 1,577 s each on 16 vCPUs (AMD EPYC).", "r²SCAN optical spectrum in VASP, 4 runs (100 atoms): 1,021 to 2,397 s each on 16 vCPUs (AMD EPYC).", "r²SCAN response to a field in VASP, with no result, 2 runs: 222 to 992 s each on 16 vCPUs (AMD EPYC).", "r²SCAN+rVV10 elastic constants in VASP, with no result: 310 s on 16 vCPUs (AMD EPYC)."]}